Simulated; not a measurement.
{"series": "Single H atoms in oxygen vacancies in amorphous In–Ga–Zn oxides in which Zn is 2/3 of the cations", "what_changes": "how much of the rest is Ga, in place of In, and the rate of cooling where the members' names differ in it", "about": "These values are gathered from the members' own records, and the series may have further members that aren't given here. A pair of members is compared in the methods that have both. The methods disagree on it if two put it in opposite orders, each by more than any stated margin, and it's otherwise too close to tell if one is within that margin. Signs are counted likewise. A percentage is null where the mean size is within the margin. Agreement between methods doesn't show that they're right.", "quantities": [{"quantity": "the share of sites that aren't at charge +1 with the Fermi level at the conduction edge, before any hop, in %", "methods_and_checks": ["Plane-wave PAW DFT, in periodic amorphous cells of about 72 metal atoms that a learned potential quenched and r²SCAN relaxed. r²SCAN found the structures, and the hybrids are single points there. DD-PBE0 has 1/ε∞ of exact exchange, and HISS is a double range-separated hybrid. \"HSE06, relaxed\" is no single point, but has each structure converged again in HSE06. At each charge DFT relaxed starting structures about the site, and for a full shell that stayed there a learned potential proposed more. The lowest form at the site was taken, which needn't be the lowest in the cell. Where hops were searched, it then settled, step by step, into any lower minimum that it reaches with its electrons kept, either over less than 0.2 eV or, if that minimum is no hop away, by a way no higher than its lowest hop. Values are for the settled form unless they say otherwise. Only forms with the H on metal were searched, and a hydroxyl beside trapped electrons may lie lower. Further electrons count as the defect's if a metal within 4.2 Å of the H has a good share of them, so their trap may be a new bond beside it. Some starts at −1 moved metals or an O by 1 to 3 Å to make room for one, and how fast such a form arises is unknown. The learned potential followed up only the first round of those starts, and only where that gave a new or lower form. A formation energy has the Fermi level at the conduction edge, counts O from ½O₂ and H from ½H₂ at rest, and has Kumagai and Oba's correction for a charge's images. A level (q/q′) is the Fermi level at which those charges tie. Levels are counted from the same method's conduction edge in the perfect cell, with its atoms at rest, so a negative one is in the gap and a positive one in the band. A site that traps nothing in r²SCAN counts as a donor in the hybrids too, in which no search was made. From each method's conduction edge, 29 levels lay on average 0.57 eV higher in r²SCAN than in the RPA with G₀W₀'s edge, and 0.40 higher in HSE06 (19 and 14% of G₀W₀'s gap). DD-PBE0's and HISS's differed from the RPA's by 2 and 5% of it (root mean squares), though their gaps are 17% wider. In a larger sample r²SCAN's offset from the RPA was about 60% greater in Ga₂O₃ than in In-rich films, and HSE06's 35% (from seven and eight levels), so both probably understate a fall in levels with Ga. Shallow forms may ionise in a larger cell, and are commonest in films with little Ga. We found no measured thermodynamic level or formation energy of this defect in an amorphous film, so those and their trends with composition are unchecked. In crystalline ZnO, r²SCAN makes H on an O site a shallow donor, as is observed. Five of hydrogen's harmonic wavenumbers in crystalline ZnO and In₂O₃ were 5.3% from measured ones in r²SCAN (root mean square, with the stretches' anharmonicity taken out), which just misses our bar of 5%. This defect's two were 8% low and 5% high. HSE06's gap of amorphous InGaZnO₄ is 21% under measured ones, and DD-PBE0's and HISS's are 8 to 9% over."], "members": [{"member": "In:Ga:Zn = 1:0:2, cooled at 10 K/ps", "note": "Of 21 sites.", "r²SCAN": 0.0, "HSE06": 0.0, "DD-PBE0": 0.0, "HISS": 0.0}, {"member": "In:Ga:Zn = 1:1:4, cooled at 10 K/ps", "note": "Of 18 sites.", "r²SCAN": 0.0, "HSE06": 0.0, "DD-PBE0": 11.0, "HISS": 6.0}, {"member": "In:Ga:Zn = 0:1:2, cooled at 30 K/ps", "note": "Of 21 sites.", "r²SCAN": 0.0, "HSE06": 0.0, "DD-PBE0": 81.0, "HISS": 57.0}], "agreement": {"margin": 16.0, "all methods": {"on_each_member's_sign": {"agree": 0, "disagree": 0, "too_close_to_tell": 3}, "on_each_pair's_order": {"agree": 0, "disagree": 0, "too_close_to_tell": 3}}, "HSE06 against r²SCAN": {"on_each_member's_sign": {"agree": 0, "disagree": 0, "too_close_to_tell": 3}, "on_each_pair's_order": {"agree": 0, "disagree": 0, "too_close_to_tell": 3}, "mean_difference": 0.0, "mean_absolute_difference_as_percent_of_the_mean_size": null, "mean_absolute_difference_in_changes_between_members_as_percent_of_their_mean_size": null}, "DD-PBE0 against r²SCAN": {"on_each_member's_sign": {"agree": 0, "disagree": 0, "too_close_to_tell": 3}, "on_each_pair's_order": {"agree": 0, "disagree": 0, "too_close_to_tell": 3}, "mean_difference": 30.7, "mean_absolute_difference_as_percent_of_the_mean_size": null, "mean_absolute_difference_in_changes_between_members_as_percent_of_their_mean_size": null}, "HISS against r²SCAN": {"on_each_member's_sign": {"agree": 0, "disagree": 0, "too_close_to_tell": 3}, "on_each_pair's_order": {"agree": 0, "disagree": 0, "too_close_to_tell": 3}, "mean_difference": 21.0, "mean_absolute_difference_as_percent_of_the_mean_size": null, "mean_absolute_difference_in_changes_between_members_as_percent_of_their_mean_size": null}}}, {"quantity": "the mean over sites of the level (+1/−1) from the conduction edge, in eV", "methods_and_checks": ["Plane-wave PAW DFT, in periodic amorphous cells of about 72 metal atoms that a learned potential quenched and r²SCAN relaxed. r²SCAN found the structures, and the hybrids are single points there. DD-PBE0 has 1/ε∞ of exact exchange, and HISS is a double range-separated hybrid. \"HSE06, relaxed\" is no single point, but has each structure converged again in HSE06. At each charge DFT relaxed starting structures about the site, and for a full shell that stayed there a learned potential proposed more. The lowest form at the site was taken, which needn't be the lowest in the cell. Where hops were searched, it then settled, step by step, into any lower minimum that it reaches with its electrons kept, either over less than 0.2 eV or, if that minimum is no hop away, by a way no higher than its lowest hop. Values are for the settled form unless they say otherwise. Only forms with the H on metal were searched, and a hydroxyl beside trapped electrons may lie lower. Further electrons count as the defect's if a metal within 4.2 Å of the H has a good share of them, so their trap may be a new bond beside it. Some starts at −1 moved metals or an O by 1 to 3 Å to make room for one, and how fast such a form arises is unknown. The learned potential followed up only the first round of those starts, and only where that gave a new or lower form. A formation energy has the Fermi level at the conduction edge, counts O from ½O₂ and H from ½H₂ at rest, and has Kumagai and Oba's correction for a charge's images. A level (q/q′) is the Fermi level at which those charges tie. Levels are counted from the same method's conduction edge in the perfect cell, with its atoms at rest, so a negative one is in the gap and a positive one in the band. A site that has no such form, as one that traps nothing, has no value. Two sites of a cell that give the same values, as where they lead to one form, count once. The methods share their sites, so they can agree on a difference that is only the sites' scatter, and the margin is only about one standard error of a difference. From each method's conduction edge, 29 levels lay on average 0.57 eV higher in r²SCAN than in the RPA with G₀W₀'s edge, and 0.40 higher in HSE06 (19 and 14% of G₀W₀'s gap). DD-PBE0's and HISS's differed from the RPA's by 2 and 5% of it (root mean squares), though their gaps are 17% wider. In a larger sample r²SCAN's offset from the RPA was about 60% greater in Ga₂O₃ than in In-rich films, and HSE06's 35% (from seven and eight levels), so both probably understate a fall in levels with Ga. Shallow forms may ionise in a larger cell, and are commonest in films with little Ga. We found no measured thermodynamic level or formation energy of this defect in an amorphous film, so those and their trends with composition are unchecked. In crystalline ZnO, r²SCAN makes H on an O site a shallow donor, as is observed. Five of hydrogen's harmonic wavenumbers in crystalline ZnO and In₂O₃ were 5.3% from measured ones in r²SCAN (root mean square, with the stretches' anharmonicity taken out), which just misses our bar of 5%. This defect's two were 8% low and 5% high. HSE06's gap of amorphous InGaZnO₄ is 21% under measured ones, and DD-PBE0's and HISS's are 8 to 9% over."], "members": [{"member": "In:Ga:Zn = 1:0:2, cooled at 10 K/ps", "note": "Over 21 of 21 sites, with a standard error of about 0.04. At 17 of those 21 sites it rests on a form that is shallow in r²SCAN, with a filled level over the conduction edge or within 0.3 eV of it, and half or more of such forms ionised in a larger cell.", "r²SCAN": 1.1, "HSE06": 0.92, "DD-PBE0": 0.62, "HISS": 0.66, "HSE06, relaxed": 0.88}, {"member": "In:Ga:Zn = 1:1:4, cooled at 10 K/ps", "note": "Over 18 of 18 sites, with a standard error of about 0.05. At 1 of the film's sites the form at charge −1 lies over 1 eV above another trap that its search found, and such sites raise the mean. At 10 of those 18 sites it rests on a form that is shallow in r²SCAN, with a filled level over the conduction edge or within 0.3 eV of it, and half or more of such forms ionised in a larger cell.", "r²SCAN": 0.85, "HSE06": 0.65, "DD-PBE0": 0.27, "HISS": 0.38, "HSE06, relaxed": 0.62}, {"member": "In:Ga:Zn = 0:1:2, cooled at 30 K/ps", "note": "Over 21 of 21 sites, with a standard error of about 0.04. At 4 of those 21 sites it rests on a form that is shallow in r²SCAN, with a filled level over the conduction edge or within 0.3 eV of it, and half or more of such forms ionised in a larger cell.", "r²SCAN": 0.52, "HSE06": 0.27, "DD-PBE0": -0.2, "HISS": 0.0, "HSE06, relaxed": 0.26}], "agreement": {"margin": 0.07, "all methods": {"on_each_member's_sign": {"agree": 2, "disagree": 1}, "on_each_pair's_order": {"agree": 3, "disagree": 0}}, "HSE06 against r²SCAN": {"on_each_member's_sign": {"agree": 3, "disagree": 0}, "on_each_pair's_order": {"agree": 3, "disagree": 0}, "mean_difference": -0.21, "mean_absolute_difference_as_percent_of_the_mean_size": 25.5, "mean_absolute_difference_in_changes_between_members_as_percent_of_their_mean_size": 12.1}, "DD-PBE0 against r²SCAN": {"on_each_member's_sign": {"agree": 2, "disagree": 1}, "on_each_pair's_order": {"agree": 3, "disagree": 0}, "mean_difference": -0.593, "mean_absolute_difference_as_percent_of_the_mean_size": 72.1, "mean_absolute_difference_in_changes_between_members_as_percent_of_their_mean_size": 41.4}, "HISS against r²SCAN": {"on_each_member's_sign": {"agree": 2, "disagree": 0, "too_close_to_tell": 1}, "on_each_pair's_order": {"agree": 3, "disagree": 0}, "mean_difference": -0.477, "mean_absolute_difference_as_percent_of_the_mean_size": 57.9, "mean_absolute_difference_in_changes_between_members_as_percent_of_their_mean_size": 13.8}, "HSE06, relaxed against r²SCAN": {"on_each_member's_sign": {"agree": 3, "disagree": 0}, "on_each_pair's_order": {"agree": 3, "disagree": 0}, "mean_difference": -0.237, "mean_absolute_difference_as_percent_of_the_mean_size": 28.7, "mean_absolute_difference_in_changes_between_members_as_percent_of_their_mean_size": 6.9}}}, {"quantity": "the mean over sites of the level (+1/−1) from the conduction edge once each charge has made the most downhill of its lowest few hops, if any, in eV", "methods_and_checks": ["Plane-wave PAW DFT, in periodic amorphous cells of about 72 metal atoms that a learned potential quenched and r²SCAN relaxed. r²SCAN found the structures, and the hybrids are single points there. DD-PBE0 has 1/ε∞ of exact exchange, and HISS is a double range-separated hybrid. \"HSE06, relaxed\" is no single point, but has each structure converged again in HSE06. At each charge DFT relaxed starting structures about the site, and for a full shell that stayed there a learned potential proposed more. The lowest form at the site was taken, which needn't be the lowest in the cell. Where hops were searched, it then settled, step by step, into any lower minimum that it reaches with its electrons kept, either over less than 0.2 eV or, if that minimum is no hop away, by a way no higher than its lowest hop. Values are for the settled form unless they say otherwise. Only forms with the H on metal were searched, and a hydroxyl beside trapped electrons may lie lower. Further electrons count as the defect's if a metal within 4.2 Å of the H has a good share of them, so their trap may be a new bond beside it. Some starts at −1 moved metals or an O by 1 to 3 Å to make room for one, and how fast such a form arises is unknown. The learned potential followed up only the first round of those starts, and only where that gave a new or lower form. A formation energy has the Fermi level at the conduction edge, counts O from ½O₂ and H from ½H₂ at rest, and has Kumagai and Oba's correction for a charge's images. A level (q/q′) is the Fermi level at which those charges tie. Levels are counted from the same method's conduction edge in the perfect cell, with its atoms at rest, so a negative one is in the gap and a positive one in the band. A site that has no such form, as one that traps nothing, has no value. Two sites of a cell that give the same values, as where they lead to one form, count once. The methods share their sites, so they can agree on a difference that is only the sites' scatter, and the margin is only about one standard error of a difference. From each method's conduction edge, 29 levels lay on average 0.57 eV higher in r²SCAN than in the RPA with G₀W₀'s edge, and 0.40 higher in HSE06 (19 and 14% of G₀W₀'s gap). DD-PBE0's and HISS's differed from the RPA's by 2 and 5% of it (root mean squares), though their gaps are 17% wider. In a larger sample r²SCAN's offset from the RPA was about 60% greater in Ga₂O₃ than in In-rich films, and HSE06's 35% (from seven and eight levels), so both probably understate a fall in levels with Ga. Shallow forms may ionise in a larger cell, and are commonest in films with little Ga. We found no measured thermodynamic level or formation energy of this defect in an amorphous film, so those and their trends with composition are unchecked. In crystalline ZnO, r²SCAN makes H on an O site a shallow donor, as is observed. Five of hydrogen's harmonic wavenumbers in crystalline ZnO and In₂O₃ were 5.3% from measured ones in r²SCAN (root mean square, with the stretches' anharmonicity taken out), which just misses our bar of 5%. This defect's two were 8% low and 5% high. HSE06's gap of amorphous InGaZnO₄ is 21% under measured ones, and DD-PBE0's and HISS's are 8 to 9% over."], "members": [{"member": "In:Ga:Zn = 1:0:2, cooled at 10 K/ps", "note": "Over 20 of 21 sites, with a standard error of about 0.04. At 16 of those 20 sites it rests on a form that is shallow in r²SCAN, with a filled level over the conduction edge or within 0.3 eV of it, and half or more of such forms ionised in a larger cell.", "r²SCAN": 1.13, "HSE06": 0.96, "DD-PBE0": 0.67, "HISS": 0.69, "HSE06, relaxed": 0.92}, {"member": "In:Ga:Zn = 1:1:4, cooled at 10 K/ps", "note": "Over 18 of 18 sites, with a standard error of about 0.05. At 1 of the film's sites the form at charge −1 lies over 1 eV above another trap that its search found, and such sites raise the mean. At 10 of those 18 sites it rests on a form that is shallow in r²SCAN, with a filled level over the conduction edge or within 0.3 eV of it, and half or more of such forms ionised in a larger cell.", "r²SCAN": 0.91, "HSE06": 0.72, "DD-PBE0": 0.35, "HISS": 0.44, "HSE06, relaxed": 0.69}, {"member": "In:Ga:Zn = 0:1:2, cooled at 30 K/ps", "note": "Over 20 of 21 sites, with a standard error of about 0.05. At 4 of those 20 sites it rests on a form that is shallow in r²SCAN, with a filled level over the conduction edge or within 0.3 eV of it, and half or more of such forms ionised in a larger cell.", "r²SCAN": 0.6, "HSE06": 0.36, "DD-PBE0": -0.12, "HISS": 0.07, "HSE06, relaxed": 0.35}], "agreement": {"margin": 0.07, "all methods": {"on_each_member's_sign": {"agree": 2, "disagree": 1}, "on_each_pair's_order": {"agree": 3, "disagree": 0}}, "HSE06 against r²SCAN": {"on_each_member's_sign": {"agree": 3, "disagree": 0}, "on_each_pair's_order": {"agree": 3, "disagree": 0}, "mean_difference": -0.2, "mean_absolute_difference_as_percent_of_the_mean_size": 22.7, "mean_absolute_difference_in_changes_between_members_as_percent_of_their_mean_size": 13.2}, "DD-PBE0 against r²SCAN": {"on_each_member's_sign": {"agree": 2, "disagree": 1}, "on_each_pair's_order": {"agree": 3, "disagree": 0}, "mean_difference": -0.58, "mean_absolute_difference_as_percent_of_the_mean_size": 65.9, "mean_absolute_difference_in_changes_between_members_as_percent_of_their_mean_size": 49.1}, "HISS against r²SCAN": {"on_each_member's_sign": {"agree": 2, "disagree": 0, "too_close_to_tell": 1}, "on_each_pair's_order": {"agree": 3, "disagree": 0}, "mean_difference": -0.48, "mean_absolute_difference_as_percent_of_the_mean_size": 54.5, "mean_absolute_difference_in_changes_between_members_as_percent_of_their_mean_size": 17.0}, "HSE06, relaxed against r²SCAN": {"on_each_member's_sign": {"agree": 3, "disagree": 0}, "on_each_pair's_order": {"agree": 3, "disagree": 0}, "mean_difference": -0.227, "mean_absolute_difference_as_percent_of_the_mean_size": 25.8, "mean_absolute_difference_in_changes_between_members_as_percent_of_their_mean_size": 7.5}}}, {"quantity": "the mean over sites of the formation energy at charge +1, in eV", "methods_and_checks": ["Plane-wave PAW DFT, in periodic amorphous cells of about 72 metal atoms that a learned potential quenched and r²SCAN relaxed. r²SCAN found the structures, and the hybrids are single points there. DD-PBE0 has 1/ε∞ of exact exchange, and HISS is a double range-separated hybrid. \"HSE06, relaxed\" is no single point, but has each structure converged again in HSE06. At each charge DFT relaxed starting structures about the site, and for a full shell that stayed there a learned potential proposed more. The lowest form at the site was taken, which needn't be the lowest in the cell. Where hops were searched, it then settled, step by step, into any lower minimum that it reaches with its electrons kept, either over less than 0.2 eV or, if that minimum is no hop away, by a way no higher than its lowest hop. Values are for the settled form unless they say otherwise. Only forms with the H on metal were searched, and a hydroxyl beside trapped electrons may lie lower. Further electrons count as the defect's if a metal within 4.2 Å of the H has a good share of them, so their trap may be a new bond beside it. Some starts at −1 moved metals or an O by 1 to 3 Å to make room for one, and how fast such a form arises is unknown. The learned potential followed up only the first round of those starts, and only where that gave a new or lower form. A formation energy has the Fermi level at the conduction edge, counts O from ½O₂ and H from ½H₂ at rest, and has Kumagai and Oba's correction for a charge's images. A level (q/q′) is the Fermi level at which those charges tie. Levels are counted from the same method's conduction edge in the perfect cell, with its atoms at rest, so a negative one is in the gap and a positive one in the band. A site that has no such form, as one that traps nothing, has no value. Two sites of a cell that give the same values, as where they lead to one form, count once. The methods share their sites, so they can agree on a difference that is only the sites' scatter, and the margin is only about one standard error of a difference. From each method's conduction edge, 29 levels lay on average 0.57 eV higher in r²SCAN than in the RPA with G₀W₀'s edge, and 0.40 higher in HSE06 (19 and 14% of G₀W₀'s gap). DD-PBE0's and HISS's differed from the RPA's by 2 and 5% of it (root mean squares), though their gaps are 17% wider. In a larger sample r²SCAN's offset from the RPA was about 60% greater in Ga₂O₃ than in In-rich films, and HSE06's 35% (from seven and eight levels), so both probably understate a fall in levels with Ga. Shallow forms may ionise in a larger cell, and are commonest in films with little Ga. We found no measured thermodynamic level or formation energy of this defect in an amorphous film, so those and their trends with composition are unchecked. In crystalline ZnO, r²SCAN makes H on an O site a shallow donor, as is observed. Five of hydrogen's harmonic wavenumbers in crystalline ZnO and In₂O₃ were 5.3% from measured ones in r²SCAN (root mean square, with the stretches' anharmonicity taken out), which just misses our bar of 5%. This defect's two were 8% low and 5% high. HSE06's gap of amorphous InGaZnO₄ is 21% under measured ones, and DD-PBE0's and HISS's are 8 to 9% over."], "members": [{"member": "In:Ga:Zn = 1:0:2, cooled at 10 K/ps", "note": "Over 21 of 21 sites, with a standard error of about 0.06.", "r²SCAN": 2.54, "HSE06": 2.56, "DD-PBE0": 2.86, "HISS": 3.14, "HSE06, relaxed": 2.59}, {"member": "In:Ga:Zn = 1:1:4, cooled at 10 K/ps", "note": "Over 18 of 18 sites, with a standard error of about 0.08.", "r²SCAN": 3.07, "HSE06": 3.16, "DD-PBE0": 3.57, "HISS": 3.77, "HSE06, relaxed": 3.18}, {"member": "In:Ga:Zn = 0:1:2, cooled at 30 K/ps", "note": "Over 21 of 21 sites, with a standard error of about 0.08.", "r²SCAN": 3.39, "HSE06": 3.53, "DD-PBE0": 4.07, "HISS": 4.1, "HSE06, relaxed": 3.54}], "agreement": {"margin": 0.12, "all methods": {"on_each_member's_sign": {"agree": 3, "disagree": 0}, "on_each_pair's_order": {"agree": 3, "disagree": 0}}, "HSE06 against r²SCAN": {"on_each_member's_sign": {"agree": 3, "disagree": 0}, "on_each_pair's_order": {"agree": 3, "disagree": 0}, "mean_difference": 0.0833, "mean_absolute_difference_as_percent_of_the_mean_size": 2.8, "mean_absolute_difference_in_changes_between_members_as_percent_of_their_mean_size": 14.1}, "DD-PBE0 against r²SCAN": {"on_each_member's_sign": {"agree": 3, "disagree": 0}, "on_each_pair's_order": {"agree": 3, "disagree": 0}, "mean_difference": 0.5, "mean_absolute_difference_as_percent_of_the_mean_size": 16.7, "mean_absolute_difference_in_changes_between_members_as_percent_of_their_mean_size": 42.4}, "HISS against r²SCAN": {"on_each_member's_sign": {"agree": 3, "disagree": 0}, "on_each_pair's_order": {"agree": 3, "disagree": 0}, "mean_difference": 0.67, "mean_absolute_difference_as_percent_of_the_mean_size": 22.3, "mean_absolute_difference_in_changes_between_members_as_percent_of_their_mean_size": 12.9}, "HSE06, relaxed against r²SCAN": {"on_each_member's_sign": {"agree": 3, "disagree": 0}, "on_each_pair's_order": {"agree": 3, "disagree": 0}, "mean_difference": 0.103, "mean_absolute_difference_as_percent_of_the_mean_size": 3.4, "mean_absolute_difference_in_changes_between_members_as_percent_of_their_mean_size": 11.8}}}, {"quantity": "the mean over sites of the formation energy at charge −1, in eV", "methods_and_checks": ["Plane-wave PAW DFT, in periodic amorphous cells of about 72 metal atoms that a learned potential quenched and r²SCAN relaxed. r²SCAN found the structures, and the hybrids are single points there. DD-PBE0 has 1/ε∞ of exact exchange, and HISS is a double range-separated hybrid. \"HSE06, relaxed\" is no single point, but has each structure converged again in HSE06. At each charge DFT relaxed starting structures about the site, and for a full shell that stayed there a learned potential proposed more. The lowest form at the site was taken, which needn't be the lowest in the cell. Where hops were searched, it then settled, step by step, into any lower minimum that it reaches with its electrons kept, either over less than 0.2 eV or, if that minimum is no hop away, by a way no higher than its lowest hop. Values are for the settled form unless they say otherwise. Only forms with the H on metal were searched, and a hydroxyl beside trapped electrons may lie lower. Further electrons count as the defect's if a metal within 4.2 Å of the H has a good share of them, so their trap may be a new bond beside it. Some starts at −1 moved metals or an O by 1 to 3 Å to make room for one, and how fast such a form arises is unknown. The learned potential followed up only the first round of those starts, and only where that gave a new or lower form. A formation energy has the Fermi level at the conduction edge, counts O from ½O₂ and H from ½H₂ at rest, and has Kumagai and Oba's correction for a charge's images. A level (q/q′) is the Fermi level at which those charges tie. Levels are counted from the same method's conduction edge in the perfect cell, with its atoms at rest, so a negative one is in the gap and a positive one in the band. A site that has no such form, as one that traps nothing, has no value. Two sites of a cell that give the same values, as where they lead to one form, count once. The methods share their sites, so they can agree on a difference that is only the sites' scatter, and the margin is only about one standard error of a difference. From each method's conduction edge, 29 levels lay on average 0.57 eV higher in r²SCAN than in the RPA with G₀W₀'s edge, and 0.40 higher in HSE06 (19 and 14% of G₀W₀'s gap). DD-PBE0's and HISS's differed from the RPA's by 2 and 5% of it (root mean squares), though their gaps are 17% wider. In a larger sample r²SCAN's offset from the RPA was about 60% greater in Ga₂O₃ than in In-rich films, and HSE06's 35% (from seven and eight levels), so both probably understate a fall in levels with Ga. Shallow forms may ionise in a larger cell, and are commonest in films with little Ga. We found no measured thermodynamic level or formation energy of this defect in an amorphous film, so those and their trends with composition are unchecked. In crystalline ZnO, r²SCAN makes H on an O site a shallow donor, as is observed. Five of hydrogen's harmonic wavenumbers in crystalline ZnO and In₂O₃ were 5.3% from measured ones in r²SCAN (root mean square, with the stretches' anharmonicity taken out), which just misses our bar of 5%. This defect's two were 8% low and 5% high. HSE06's gap of amorphous InGaZnO₄ is 21% under measured ones, and DD-PBE0's and HISS's are 8 to 9% over."], "members": [{"member": "In:Ga:Zn = 1:0:2, cooled at 10 K/ps", "note": "Over 21 of 21 sites, with a standard error of about 0.09. At 17 of those 21 sites it rests on a form that is shallow in r²SCAN, with a filled level over the conduction edge or within 0.3 eV of it, and half or more of such forms ionised in a larger cell.", "r²SCAN": 4.74, "HSE06": 4.4, "DD-PBE0": 4.11, "HISS": 4.46, "HSE06, relaxed": 4.35}, {"member": "In:Ga:Zn = 1:1:4, cooled at 10 K/ps", "note": "Over 18 of 18 sites, with a standard error of about 0.09. At 1 of the film's sites the form at charge −1 lies over 1 eV above another trap that its search found, and such sites raise the mean. At 10 of those 18 sites it rests on a form that is shallow in r²SCAN, with a filled level over the conduction edge or within 0.3 eV of it, and half or more of such forms ionised in a larger cell.", "r²SCAN": 4.77, "HSE06": 4.45, "DD-PBE0": 4.12, "HISS": 4.53, "HSE06, relaxed": 4.42}, {"member": "In:Ga:Zn = 0:1:2, cooled at 30 K/ps", "note": "Over 21 of 21 sites, with a standard error of about 0.07. At 4 of those 21 sites it rests on a form that is shallow in r²SCAN, with a filled level over the conduction edge or within 0.3 eV of it, and half or more of such forms ionised in a larger cell.", "r²SCAN": 4.43, "HSE06": 4.08, "DD-PBE0": 3.67, "HISS": 4.1, "HSE06, relaxed": 4.05}], "agreement": {"margin": 0.13, "all methods": {"on_each_member's_sign": {"agree": 3, "disagree": 0}, "on_each_pair's_order": {"agree": 2, "disagree": 0, "too_close_to_tell": 1}}, "HSE06 against r²SCAN": {"on_each_member's_sign": {"agree": 3, "disagree": 0}, "on_each_pair's_order": {"agree": 2, "disagree": 0, "too_close_to_tell": 1}, "mean_difference": -0.337, "mean_absolute_difference_as_percent_of_the_mean_size": 7.2, "mean_absolute_difference_in_changes_between_members_as_percent_of_their_mean_size": 8.8}, "DD-PBE0 against r²SCAN": {"on_each_member's_sign": {"agree": 3, "disagree": 0}, "on_each_pair's_order": {"agree": 2, "disagree": 0, "too_close_to_tell": 1}, "mean_difference": -0.68, "mean_absolute_difference_as_percent_of_the_mean_size": 14.6, "mean_absolute_difference_in_changes_between_members_as_percent_of_their_mean_size": 38.2}, "HISS against r²SCAN": {"on_each_member's_sign": {"agree": 3, "disagree": 0}, "on_each_pair's_order": {"agree": 2, "disagree": 0, "too_close_to_tell": 1}, "mean_difference": -0.283, "mean_absolute_difference_as_percent_of_the_mean_size": 6.1, "mean_absolute_difference_in_changes_between_members_as_percent_of_their_mean_size": 26.5}, "HSE06, relaxed against r²SCAN": {"on_each_member's_sign": {"agree": 3, "disagree": 0}, "on_each_pair's_order": {"agree": 2, "disagree": 0, "too_close_to_tell": 1}, "mean_difference": -0.373, "mean_absolute_difference_as_percent_of_the_mean_size": 8.0, "mean_absolute_difference_in_changes_between_members_as_percent_of_their_mean_size": 11.8}}}, {"quantity": "the mean over sites of the trapped electrons' Kohn–Sham level, where it's the highest filled one, at charge −1, from the conduction edge, in eV", "methods_and_checks": ["Plane-wave PAW DFT, in periodic amorphous cells of about 72 metal atoms that a learned potential quenched and r²SCAN relaxed. r²SCAN found the structures, and the hybrids are single points there. DD-PBE0 has 1/ε∞ of exact exchange, and HISS is a double range-separated hybrid. \"HSE06, relaxed\" is no single point, but has each structure converged again in HSE06. At each charge DFT relaxed starting structures about the site, and for a full shell that stayed there a learned potential proposed more. The lowest form at the site was taken, which needn't be the lowest in the cell. Where hops were searched, it then settled, step by step, into any lower minimum that it reaches with its electrons kept, either over less than 0.2 eV or, if that minimum is no hop away, by a way no higher than its lowest hop. Values are for the settled form unless they say otherwise. Only forms with the H on metal were searched, and a hydroxyl beside trapped electrons may lie lower. Further electrons count as the defect's if a metal within 4.2 Å of the H has a good share of them, so their trap may be a new bond beside it. Some starts at −1 moved metals or an O by 1 to 3 Å to make room for one, and how fast such a form arises is unknown. The learned potential followed up only the first round of those starts, and only where that gave a new or lower form. A formation energy has the Fermi level at the conduction edge, counts O from ½O₂ and H from ½H₂ at rest, and has Kumagai and Oba's correction for a charge's images. A level (q/q′) is the Fermi level at which those charges tie. Levels are counted from the same method's conduction edge in the perfect cell, with its atoms at rest, so a negative one is in the gap and a positive one in the band. A site that has no such form, as one that traps nothing, has no value. Two sites of a cell that give the same values, as where they lead to one form, count once. The methods share their sites, so they can agree on a difference that is only the sites' scatter, and the margin is only about one standard error of a difference. From each method's conduction edge, 29 levels lay on average 0.57 eV higher in r²SCAN than in the RPA with G₀W₀'s edge, and 0.40 higher in HSE06 (19 and 14% of G₀W₀'s gap). DD-PBE0's and HISS's differed from the RPA's by 2 and 5% of it (root mean squares), though their gaps are 17% wider. In a larger sample r²SCAN's offset from the RPA was about 60% greater in Ga₂O₃ than in In-rich films, and HSE06's 35% (from seven and eight levels), so both probably understate a fall in levels with Ga. Shallow forms may ionise in a larger cell, and are commonest in films with little Ga. We found no measured thermodynamic level or formation energy of this defect in an amorphous film, so those and their trends with composition are unchecked. In crystalline ZnO, r²SCAN makes H on an O site a shallow donor, as is observed. Five of hydrogen's harmonic wavenumbers in crystalline ZnO and In₂O₃ were 5.3% from measured ones in r²SCAN (root mean square, with the stretches' anharmonicity taken out), which just misses our bar of 5%. This defect's two were 8% low and 5% high. HSE06's gap of amorphous InGaZnO₄ is 21% under measured ones, and DD-PBE0's and HISS's are 8 to 9% over."], "members": [{"member": "In:Ga:Zn = 1:0:2, cooled at 10 K/ps", "note": "Over 20 of 21 sites, with a standard error of about 0.09. It leaves out any site whose level is buried in the valence band in one of these methods, and so may be too shallow. At 17 of those 20 sites it rests on a form that is shallow in r²SCAN, with a filled level over the conduction edge or within 0.3 eV of it, and half or more of such forms ionised in a larger cell.", "r²SCAN": 0.12, "HSE06": -0.41, "DD-PBE0": -1.04, "HISS": -0.85, "HSE06, relaxed": -0.54}, {"member": "In:Ga:Zn = 1:1:4, cooled at 10 K/ps", "note": "Over 18 of 18 sites, with a standard error of about 0.10. It leaves out any site whose level is buried in the valence band in one of these methods, and so may be too shallow. At 10 of those 18 sites it rests on a form that is shallow in r²SCAN, with a filled level over the conduction edge or within 0.3 eV of it, and half or more of such forms ionised in a larger cell.", "r²SCAN": -0.21, "HSE06": -0.86, "DD-PBE0": -1.68, "HISS": -1.38, "HSE06, relaxed": -0.91}, {"member": "In:Ga:Zn = 0:1:2, cooled at 30 K/ps", "note": "Over 21 of 21 sites, with a standard error of about 0.08. It leaves out any site whose level is buried in the valence band in one of these methods, and so may be too shallow. At 4 of those 21 sites it rests on a form that is shallow in r²SCAN, with a filled level over the conduction edge or within 0.3 eV of it, and half or more of such forms ionised in a larger cell.", "r²SCAN": -0.64, "HSE06": -1.37, "DD-PBE0": -2.44, "HISS": -1.94, "HSE06, relaxed": -1.37}], "agreement": {"margin": 0.15, "all methods": {"on_each_member's_sign": {"agree": 2, "disagree": 0, "too_close_to_tell": 1}, "on_each_pair's_order": {"agree": 3, "disagree": 0}}, "HSE06 against r²SCAN": {"on_each_member's_sign": {"agree": 2, "disagree": 0, "too_close_to_tell": 1}, "on_each_pair's_order": {"agree": 3, "disagree": 0}, "mean_difference": -0.637, "mean_absolute_difference_as_percent_of_the_mean_size": 196.9, "mean_absolute_difference_in_changes_between_members_as_percent_of_their_mean_size": 26.3}, "DD-PBE0 against r²SCAN": {"on_each_member's_sign": {"agree": 2, "disagree": 0, "too_close_to_tell": 1}, "on_each_pair's_order": {"agree": 3, "disagree": 0}, "mean_difference": -1.48, "mean_absolute_difference_as_percent_of_the_mean_size": 456.7, "mean_absolute_difference_in_changes_between_members_as_percent_of_their_mean_size": 84.2}, "HISS against r²SCAN": {"on_each_member's_sign": {"agree": 2, "disagree": 0, "too_close_to_tell": 1}, "on_each_pair's_order": {"agree": 3, "disagree": 0}, "mean_difference": -1.15, "mean_absolute_difference_as_percent_of_the_mean_size": 354.6, "mean_absolute_difference_in_changes_between_members_as_percent_of_their_mean_size": 43.4}, "HSE06, relaxed against r²SCAN": {"on_each_member's_sign": {"agree": 2, "disagree": 0, "too_close_to_tell": 1}, "on_each_pair's_order": {"agree": 3, "disagree": 0}, "mean_difference": -0.697, "mean_absolute_difference_as_percent_of_the_mean_size": 215.5, "mean_absolute_difference_in_changes_between_members_as_percent_of_their_mean_size": 9.2}}}, {"quantity": "the mean over sites of the energy of filling the same site's vacancy from H₂, from charge 0 to +1, for each H and with electrons at the conduction edge, in eV", "methods_and_checks": ["Plane-wave PAW DFT, in periodic amorphous cells of about 72 metal atoms that a learned potential quenched and r²SCAN relaxed. r²SCAN found the structures, and the hybrids are single points there. DD-PBE0 has 1/ε∞ of exact exchange, and HISS is a double range-separated hybrid. \"HSE06, relaxed\" is no single point, but has each structure converged again in HSE06. At each charge DFT relaxed starting structures about the site, and for a full shell that stayed there a learned potential proposed more. The lowest form at the site was taken, which needn't be the lowest in the cell. Where hops were searched, it then settled, step by step, into any lower minimum that it reaches with its electrons kept, either over less than 0.2 eV or, if that minimum is no hop away, by a way no higher than its lowest hop. Values are for the settled form unless they say otherwise. Only forms with the H on metal were searched, and a hydroxyl beside trapped electrons may lie lower. Further electrons count as the defect's if a metal within 4.2 Å of the H has a good share of them, so their trap may be a new bond beside it. Some starts at −1 moved metals or an O by 1 to 3 Å to make room for one, and how fast such a form arises is unknown. The learned potential followed up only the first round of those starts, and only where that gave a new or lower form. A formation energy has the Fermi level at the conduction edge, counts O from ½O₂ and H from ½H₂ at rest, and has Kumagai and Oba's correction for a charge's images. A level (q/q′) is the Fermi level at which those charges tie. Levels are counted from the same method's conduction edge in the perfect cell, with its atoms at rest, so a negative one is in the gap and a positive one in the band. A site that has no such form, as one that traps nothing, has no value. Two sites of a cell that give the same values, as where they lead to one form, count once. The methods share their sites, so they can agree on a difference that is only the sites' scatter, and the margin is only about one standard error of a difference. From each method's conduction edge, 29 levels lay on average 0.57 eV higher in r²SCAN than in the RPA with G₀W₀'s edge, and 0.40 higher in HSE06 (19 and 14% of G₀W₀'s gap). DD-PBE0's and HISS's differed from the RPA's by 2 and 5% of it (root mean squares), though their gaps are 17% wider. In a larger sample r²SCAN's offset from the RPA was about 60% greater in Ga₂O₃ than in In-rich films, and HSE06's 35% (from seven and eight levels), so both probably understate a fall in levels with Ga. Shallow forms may ionise in a larger cell, and are commonest in films with little Ga. We found no measured thermodynamic level or formation energy of this defect in an amorphous film, so those and their trends with composition are unchecked. In crystalline ZnO, r²SCAN makes H on an O site a shallow donor, as is observed. Five of hydrogen's harmonic wavenumbers in crystalline ZnO and In₂O₃ were 5.3% from measured ones in r²SCAN (root mean square, with the stretches' anharmonicity taken out), which just misses our bar of 5%. This defect's two were 8% low and 5% high. HSE06's gap of amorphous InGaZnO₄ is 21% under measured ones, and DD-PBE0's and HISS's are 8 to 9% over."], "members": [{"member": "In:Ga:Zn = 1:0:2, cooled at 10 K/ps", "note": "Over 17 of 21 sites, with a standard error of about 0.09.", "r²SCAN": -0.81, "HSE06": -0.59, "DD-PBE0": -0.3, "HISS": -0.45, "HSE06, relaxed": -0.55}, {"member": "In:Ga:Zn = 1:1:4, cooled at 10 K/ps", "note": "Over 14 of 18 sites, with a standard error of about 0.06.", "r²SCAN": -0.54, "HSE06": -0.29, "DD-PBE0": 0.06, "HISS": -0.16, "HSE06, relaxed": -0.27}, {"member": "In:Ga:Zn = 0:1:2, cooled at 30 K/ps", "note": "Over 18 of 21 sites, with a standard error of about 0.06.", "r²SCAN": -0.36, "HSE06": -0.06, "DD-PBE0": 0.38, "HISS": 0.13, "HSE06, relaxed": -0.05}], "agreement": {"margin": 0.12, "all methods": {"on_each_member's_sign": {"agree": 1, "disagree": 1, "too_close_to_tell": 1}, "on_each_pair's_order": {"agree": 3, "disagree": 0}}, "HSE06 against r²SCAN": {"on_each_member's_sign": {"agree": 2, "disagree": 0, "too_close_to_tell": 1}, "on_each_pair's_order": {"agree": 3, "disagree": 0}, "mean_difference": 0.257, "mean_absolute_difference_as_percent_of_the_mean_size": 45.0, "mean_absolute_difference_in_changes_between_members_as_percent_of_their_mean_size": 17.8}, "DD-PBE0 against r²SCAN": {"on_each_member's_sign": {"agree": 1, "disagree": 1, "too_close_to_tell": 1}, "on_each_pair's_order": {"agree": 3, "disagree": 0}, "mean_difference": 0.617, "mean_absolute_difference_as_percent_of_the_mean_size": 108.2, "mean_absolute_difference_in_changes_between_members_as_percent_of_their_mean_size": 51.1}, "HISS against r²SCAN": {"on_each_member's_sign": {"agree": 2, "disagree": 1}, "on_each_pair's_order": {"agree": 3, "disagree": 0}, "mean_difference": 0.41, "mean_absolute_difference_as_percent_of_the_mean_size": 71.9, "mean_absolute_difference_in_changes_between_members_as_percent_of_their_mean_size": 28.9}, "HSE06, relaxed against r²SCAN": {"on_each_member's_sign": {"agree": 2, "disagree": 0, "too_close_to_tell": 1}, "on_each_pair's_order": {"agree": 3, "disagree": 0}, "mean_difference": 0.28, "mean_absolute_difference_as_percent_of_the_mean_size": 49.1, "mean_absolute_difference_in_changes_between_members_as_percent_of_their_mean_size": 11.1}}}, {"quantity": "the mean over sites of the energy of filling the same site's vacancy from H₂, from charge +2 to +1, for each H and with electrons at the conduction edge, in eV", "methods_and_checks": ["Plane-wave PAW DFT, in periodic amorphous cells of about 72 metal atoms that a learned potential quenched and r²SCAN relaxed. r²SCAN found the structures, and the hybrids are single points there. DD-PBE0 has 1/ε∞ of exact exchange, and HISS is a double range-separated hybrid. \"HSE06, relaxed\" is no single point, but has each structure converged again in HSE06. At each charge DFT relaxed starting structures about the site, and for a full shell that stayed there a learned potential proposed more. The lowest form at the site was taken, which needn't be the lowest in the cell. Where hops were searched, it then settled, step by step, into any lower minimum that it reaches with its electrons kept, either over less than 0.2 eV or, if that minimum is no hop away, by a way no higher than its lowest hop. Values are for the settled form unless they say otherwise. Only forms with the H on metal were searched, and a hydroxyl beside trapped electrons may lie lower. Further electrons count as the defect's if a metal within 4.2 Å of the H has a good share of them, so their trap may be a new bond beside it. Some starts at −1 moved metals or an O by 1 to 3 Å to make room for one, and how fast such a form arises is unknown. The learned potential followed up only the first round of those starts, and only where that gave a new or lower form. A formation energy has the Fermi level at the conduction edge, counts O from ½O₂ and H from ½H₂ at rest, and has Kumagai and Oba's correction for a charge's images. A level (q/q′) is the Fermi level at which those charges tie. Levels are counted from the same method's conduction edge in the perfect cell, with its atoms at rest, so a negative one is in the gap and a positive one in the band. A site that has no such form, as one that traps nothing, has no value. Two sites of a cell that give the same values, as where they lead to one form, count once. The methods share their sites, so they can agree on a difference that is only the sites' scatter, and the margin is only about one standard error of a difference. From each method's conduction edge, 29 levels lay on average 0.57 eV higher in r²SCAN than in the RPA with G₀W₀'s edge, and 0.40 higher in HSE06 (19 and 14% of G₀W₀'s gap). DD-PBE0's and HISS's differed from the RPA's by 2 and 5% of it (root mean squares), though their gaps are 17% wider. In a larger sample r²SCAN's offset from the RPA was about 60% greater in Ga₂O₃ than in In-rich films, and HSE06's 35% (from seven and eight levels), so both probably understate a fall in levels with Ga. Shallow forms may ionise in a larger cell, and are commonest in films with little Ga. We found no measured thermodynamic level or formation energy of this defect in an amorphous film, so those and their trends with composition are unchecked. In crystalline ZnO, r²SCAN makes H on an O site a shallow donor, as is observed. Five of hydrogen's harmonic wavenumbers in crystalline ZnO and In₂O₃ were 5.3% from measured ones in r²SCAN (root mean square, with the stretches' anharmonicity taken out), which just misses our bar of 5%. This defect's two were 8% low and 5% high. HSE06's gap of amorphous InGaZnO₄ is 21% under measured ones, and DD-PBE0's and HISS's are 8 to 9% over."], "members": [{"member": "In:Ga:Zn = 1:0:2, cooled at 10 K/ps", "note": "Over 17 of 21 sites, with a standard error of about 0.11.", "r²SCAN": -0.05, "HSE06": -0.24, "DD-PBE0": -0.55, "HISS": -0.72, "HSE06, relaxed": -0.27}, {"member": "In:Ga:Zn = 1:1:4, cooled at 10 K/ps", "note": "Over 14 of 18 sites, with a standard error of about 0.07.", "r²SCAN": -0.54, "HSE06": -0.76, "DD-PBE0": -1.17, "HISS": -1.23, "HSE06, relaxed": -0.79}, {"member": "In:Ga:Zn = 0:1:2, cooled at 30 K/ps", "note": "Over 18 of 21 sites, with a standard error of about 0.09.", "r²SCAN": -0.84, "HSE06": -1.1, "DD-PBE0": -1.65, "HISS": -1.59, "HSE06, relaxed": -1.12}], "agreement": {"margin": 0.15, "all methods": {"on_each_member's_sign": {"agree": 2, "disagree": 0, "too_close_to_tell": 1}, "on_each_pair's_order": {"agree": 3, "disagree": 0}}, "HSE06 against r²SCAN": {"on_each_member's_sign": {"agree": 2, "disagree": 0, "too_close_to_tell": 1}, "on_each_pair's_order": {"agree": 3, "disagree": 0}, "mean_difference": -0.223, "mean_absolute_difference_as_percent_of_the_mean_size": 46.9, "mean_absolute_difference_in_changes_between_members_as_percent_of_their_mean_size": 8.9}, "DD-PBE0 against r²SCAN": {"on_each_member's_sign": {"agree": 2, "disagree": 0, "too_close_to_tell": 1}, "on_each_pair's_order": {"agree": 3, "disagree": 0}, "mean_difference": -0.647, "mean_absolute_difference_as_percent_of_the_mean_size": 135.7, "mean_absolute_difference_in_changes_between_members_as_percent_of_their_mean_size": 39.2}, "HISS against r²SCAN": {"on_each_member's_sign": {"agree": 2, "disagree": 0, "too_close_to_tell": 1}, "on_each_pair's_order": {"agree": 3, "disagree": 0}, "mean_difference": -0.703, "mean_absolute_difference_as_percent_of_the_mean_size": 147.6, "mean_absolute_difference_in_changes_between_members_as_percent_of_their_mean_size": 10.1}, "HSE06, relaxed against r²SCAN": {"on_each_member's_sign": {"agree": 2, "disagree": 0, "too_close_to_tell": 1}, "on_each_pair's_order": {"agree": 3, "disagree": 0}, "mean_difference": -0.25, "mean_absolute_difference_as_percent_of_the_mean_size": 52.4, "mean_absolute_difference_in_changes_between_members_as_percent_of_their_mean_size": 7.6}}}, {"quantity": "the mean over sites of the barrier of the lowest hop found at charge +1 (from H on metal to a hydroxyl), in eV", "methods_and_checks": ["Plane-wave PAW DFT, in periodic amorphous cells of about 72 metal atoms that a learned potential quenched and r²SCAN relaxed. r²SCAN found the structures, and the hybrids are single points there. DD-PBE0 has 1/ε∞ of exact exchange, and HISS is a double range-separated hybrid. \"HSE06, relaxed\" is no single point, but has each structure converged again in HSE06. At each charge DFT relaxed starting structures about the site, and for a full shell that stayed there a learned potential proposed more. The lowest form at the site was taken, which needn't be the lowest in the cell. Where hops were searched, it then settled, step by step, into any lower minimum that it reaches with its electrons kept, either over less than 0.2 eV or, if that minimum is no hop away, by a way no higher than its lowest hop. Values are for the settled form unless they say otherwise. Only forms with the H on metal were searched, and a hydroxyl beside trapped electrons may lie lower. Further electrons count as the defect's if a metal within 4.2 Å of the H has a good share of them, so their trap may be a new bond beside it. Some starts at −1 moved metals or an O by 1 to 3 Å to make room for one, and how fast such a form arises is unknown. The learned potential followed up only the first round of those starts, and only where that gave a new or lower form. A hop moves an O or H by over 1.5 Å to another site, or changes what an H is bonded to. It keeps any trapped electrons at every minimum and saddle on its way, and in r²SCAN has a barrier back of at least 0.15 eV. Its barrier is r²SCAN's highest saddle over the start, with no zero-point energy or correction for images. Where it has several, those within 0.1 eV of that one were tested too, and some lower ones, as where its prefactor is large. Its rate adds the waiting time over any of them that lengthens the wait by a quarter or more in some method. An untested one may still be the slowest. A rate is along that one way, and counts no time in any minimum but the start. A hop's end may fall further. A single hop may be undone, so these aren't the activation energies of diffusion. A hop is a site's lowest of its sort in r²SCAN, even where the defect would sooner ionise. A site has no value where none of that sort was converged, and may have none where its search suggests a lower one, so those that have one needn't be typical. Nor has it one in a method in which the hop is shallow, with a filled level at its start or a counted saddle over the conduction edge or within 0.3 eV of it. Two sites of a cell that give the same values, as where they lead to one form, count once. The methods share their sites, so they can agree on a difference that is only the sites' scatter, and the margin is only about one standard error of a difference. Against the RPA at the same structures, 36 barriers of defects with H were on average 12% lower in r²SCAN, and 7 to 8% in HSE06 and DD-PBE0, while HISS's scattered by 12%. For 24 of bare vacancies, the root mean square difference was 5% in HSE06 and DD-PBE0, 10% in r²SCAN and 14% in HISS. Converged again in cells eight times as large, in r²SCAN at the lower cutoff, 61 barriers moved by 0.10 eV (root mean square; 12% of their mean), and most where the defect rearranges the film widely. Nine more had saddles whose filled level lay over r²SCAN's conduction edge or within 0.3 eV of it, and at least four of those ionised. Even with their electrons kept at the defect, the nine fell by 25% on average (17% in HSE06 at those structures), and two by over 75%. We found no measured barrier or rate that is known to be this defect's, so these values are unchecked. Models of films' anneals and transistors' drift that were built on like calculations have missed their tests against measurements."], "members": [{"member": "In:Ga:Zn = 1:0:2, cooled at 10 K/ps", "note": "Over 20 of 21 sites, with a standard error of about 0.11. In r²SCAN the defect would probably ionise first at 1 of them.", "r²SCAN": 1.25, "HSE06": 1.3, "DD-PBE0": 1.31, "HISS": 1.51, "HSE06, relaxed": 1.3}, {"member": "In:Ga:Zn = 1:1:4, cooled at 10 K/ps", "note": "Over 18 of 18 sites, with a standard error of about 0.06.", "r²SCAN": 1.27, "HSE06": 1.35, "DD-PBE0": 1.39, "HISS": 1.62, "HSE06, relaxed": 1.34}, {"member": "In:Ga:Zn = 0:1:2, cooled at 30 K/ps", "note": "Over 20 of 21 sites, with a standard error of about 0.05.", "r²SCAN": 1.27, "HSE06": 1.34, "DD-PBE0": 1.42, "HISS": 1.59, "HSE06, relaxed": 1.34}], "agreement": {"margin": 0.15, "all methods": {"on_each_member's_sign": {"agree": 3, "disagree": 0}, "on_each_pair's_order": {"agree": 0, "disagree": 0, "too_close_to_tell": 3}}, "HSE06 against r²SCAN": {"on_each_member's_sign": {"agree": 3, "disagree": 0}, "on_each_pair's_order": {"agree": 0, "disagree": 0, "too_close_to_tell": 3}, "mean_difference": 0.0667, "mean_absolute_difference_as_percent_of_the_mean_size": 5.3, "mean_absolute_difference_in_changes_between_members_as_percent_of_their_mean_size": null}, "DD-PBE0 against r²SCAN": {"on_each_member's_sign": {"agree": 3, "disagree": 0}, "on_each_pair's_order": {"agree": 0, "disagree": 0, "too_close_to_tell": 3}, "mean_difference": 0.11, "mean_absolute_difference_as_percent_of_the_mean_size": 8.7, "mean_absolute_difference_in_changes_between_members_as_percent_of_their_mean_size": null}, "HISS against r²SCAN": {"on_each_member's_sign": {"agree": 3, "disagree": 0}, "on_each_pair's_order": {"agree": 0, "disagree": 0, "too_close_to_tell": 3}, "mean_difference": 0.31, "mean_absolute_difference_as_percent_of_the_mean_size": 24.5, "mean_absolute_difference_in_changes_between_members_as_percent_of_their_mean_size": null}, "HSE06, relaxed against r²SCAN": {"on_each_member's_sign": {"agree": 3, "disagree": 0}, "on_each_pair's_order": {"agree": 0, "disagree": 0, "too_close_to_tell": 3}, "mean_difference": 0.0633, "mean_absolute_difference_as_percent_of_the_mean_size": 5.0, "mean_absolute_difference_in_changes_between_members_as_percent_of_their_mean_size": null}}}, {"quantity": "the mean over sites of log10 of the rate per second of the lowest hop found at charge +1 (from H on metal to a hydroxyl), at 400 °C", "methods_and_checks": ["Plane-wave PAW DFT, in periodic amorphous cells of about 72 metal atoms that a learned potential quenched and r²SCAN relaxed. r²SCAN found the structures, and the hybrids are single points there. DD-PBE0 has 1/ε∞ of exact exchange, and HISS is a double range-separated hybrid. \"HSE06, relaxed\" is no single point, but has each structure converged again in HSE06. At each charge DFT relaxed starting structures about the site, and for a full shell that stayed there a learned potential proposed more. The lowest form at the site was taken, which needn't be the lowest in the cell. Where hops were searched, it then settled, step by step, into any lower minimum that it reaches with its electrons kept, either over less than 0.2 eV or, if that minimum is no hop away, by a way no higher than its lowest hop. Values are for the settled form unless they say otherwise. Only forms with the H on metal were searched, and a hydroxyl beside trapped electrons may lie lower. Further electrons count as the defect's if a metal within 4.2 Å of the H has a good share of them, so their trap may be a new bond beside it. Some starts at −1 moved metals or an O by 1 to 3 Å to make room for one, and how fast such a form arises is unknown. The learned potential followed up only the first round of those starts, and only where that gave a new or lower form. A hop moves an O or H by over 1.5 Å to another site, or changes what an H is bonded to. It keeps any trapped electrons at every minimum and saddle on its way, and in r²SCAN has a barrier back of at least 0.15 eV. Its barrier is r²SCAN's highest saddle over the start, with no zero-point energy or correction for images. Where it has several, those within 0.1 eV of that one were tested too, and some lower ones, as where its prefactor is large. Its rate adds the waiting time over any of them that lengthens the wait by a quarter or more in some method. An untested one may still be the slowest. A rate is along that one way, and counts no time in any minimum but the start. A hop's end may fall further. A single hop may be undone, so these aren't the activation energies of diffusion. A hop is a site's lowest of its sort in r²SCAN, even where the defect would sooner ionise. A site has no value where none of that sort was converged, and may have none where its search suggests a lower one, so those that have one needn't be typical. Nor has it one in a method in which the hop is shallow, with a filled level at its start or a counted saddle over the conduction edge or within 0.3 eV of it. Rates are from harmonic transition-state theory with quantum modes and no thermal expansion, times Skodje and Truhlar's tunnelling factor for a parabolic barrier. A prefactor is one saddle's rate divided by exp(−barrier/kT), so it includes the zero-point energy, which the barrier leaves out. Every method's rate has r²SCAN's prefactor, in which any other mode within 15 cm⁻¹ of zero counts as 15. Two sites of a cell that give the same values, as where they lead to one form, count once. The methods share their sites, so they can agree on a difference that is only the sites' scatter, and the margin is only about one standard error of a difference. Against the RPA at the same structures, 36 barriers of defects with H were on average 12% lower in r²SCAN, and 7 to 8% in HSE06 and DD-PBE0, while HISS's scattered by 12%. For 24 of bare vacancies, the root mean square difference was 5% in HSE06 and DD-PBE0, 10% in r²SCAN and 14% in HISS. Converged again in cells eight times as large, in r²SCAN at the lower cutoff, 61 barriers moved by 0.10 eV (root mean square; 12% of their mean), and most where the defect rearranges the film widely. Nine more had saddles whose filled level lay over r²SCAN's conduction edge or within 0.3 eV of it, and at least four of those ionised. Even with their electrons kept at the defect, the nine fell by 25% on average (17% in HSE06 at those structures), and two by over 75%. We found no measured barrier or rate that is known to be this defect's, so these values are unchecked. Models of films' anneals and transistors' drift that were built on like calculations have missed their tests against measurements."], "members": [{"member": "In:Ga:Zn = 1:0:2, cooled at 10 K/ps", "note": "Over 20 of 21 sites, with a standard error of about 0.77. In r²SCAN the defect would probably ionise first at 1 of them.", "r²SCAN": 4.5, "HSE06": 4.2, "DD-PBE0": 4.1, "HISS": 2.6, "HSE06, relaxed": 4.2}, {"member": "In:Ga:Zn = 1:1:4, cooled at 10 K/ps", "note": "Over 18 of 18 sites, with a standard error of about 0.36.", "r²SCAN": 4.5, "HSE06": 3.9, "DD-PBE0": 3.6, "HISS": 1.9, "HSE06, relaxed": 3.9}, {"member": "In:Ga:Zn = 0:1:2, cooled at 30 K/ps", "note": "Over 19 of 21 sites, with a standard error of about 0.40.", "r²SCAN": 4.5, "HSE06": 4.0, "DD-PBE0": 3.4, "HISS": 2.1, "HSE06, relaxed": 4.0}], "agreement": {"margin": 1.09, "all methods": {"on_each_member's_sign": {"agree": 3, "disagree": 0}, "on_each_pair's_order": {"agree": 0, "disagree": 0, "too_close_to_tell": 3}}, "HSE06 against r²SCAN": {"on_each_member's_sign": {"agree": 3, "disagree": 0}, "on_each_pair's_order": {"agree": 0, "disagree": 0, "too_close_to_tell": 3}, "mean_difference": -0.467, "mean_absolute_difference_as_percent_of_the_mean_size": 10.4, "mean_absolute_difference_in_changes_between_members_as_percent_of_their_mean_size": null}, "DD-PBE0 against r²SCAN": {"on_each_member's_sign": {"agree": 3, "disagree": 0}, "on_each_pair's_order": {"agree": 0, "disagree": 0, "too_close_to_tell": 3}, "mean_difference": -0.8, "mean_absolute_difference_as_percent_of_the_mean_size": 17.8, "mean_absolute_difference_in_changes_between_members_as_percent_of_their_mean_size": null}, "HISS against r²SCAN": {"on_each_member's_sign": {"agree": 3, "disagree": 0}, "on_each_pair's_order": {"agree": 0, "disagree": 0, "too_close_to_tell": 3}, "mean_difference": -2.3, "mean_absolute_difference_as_percent_of_the_mean_size": 51.1, "mean_absolute_difference_in_changes_between_members_as_percent_of_their_mean_size": null}, "HSE06, relaxed against r²SCAN": {"on_each_member's_sign": {"agree": 3, "disagree": 0}, "on_each_pair's_order": {"agree": 0, "disagree": 0, "too_close_to_tell": 3}, "mean_difference": -0.467, "mean_absolute_difference_as_percent_of_the_mean_size": 10.4, "mean_absolute_difference_in_changes_between_members_as_percent_of_their_mean_size": null}}}, {"quantity": "the mean over sites of the barrier of the lowest hop found at charge +1 (H moves among the metals), in eV", "methods_and_checks": ["Plane-wave PAW DFT, in periodic amorphous cells of about 72 metal atoms that a learned potential quenched and r²SCAN relaxed. r²SCAN found the structures, and the hybrids are single points there. DD-PBE0 has 1/ε∞ of exact exchange, and HISS is a double range-separated hybrid. \"HSE06, relaxed\" is no single point, but has each structure converged again in HSE06. At each charge DFT relaxed starting structures about the site, and for a full shell that stayed there a learned potential proposed more. The lowest form at the site was taken, which needn't be the lowest in the cell. Where hops were searched, it then settled, step by step, into any lower minimum that it reaches with its electrons kept, either over less than 0.2 eV or, if that minimum is no hop away, by a way no higher than its lowest hop. Values are for the settled form unless they say otherwise. Only forms with the H on metal were searched, and a hydroxyl beside trapped electrons may lie lower. Further electrons count as the defect's if a metal within 4.2 Å of the H has a good share of them, so their trap may be a new bond beside it. Some starts at −1 moved metals or an O by 1 to 3 Å to make room for one, and how fast such a form arises is unknown. The learned potential followed up only the first round of those starts, and only where that gave a new or lower form. A hop moves an O or H by over 1.5 Å to another site, or changes what an H is bonded to. It keeps any trapped electrons at every minimum and saddle on its way, and in r²SCAN has a barrier back of at least 0.15 eV. Its barrier is r²SCAN's highest saddle over the start, with no zero-point energy or correction for images. Where it has several, those within 0.1 eV of that one were tested too, and some lower ones, as where its prefactor is large. Its rate adds the waiting time over any of them that lengthens the wait by a quarter or more in some method. An untested one may still be the slowest. A rate is along that one way, and counts no time in any minimum but the start. A hop's end may fall further. A single hop may be undone, so these aren't the activation energies of diffusion. A hop is a site's lowest of its sort in r²SCAN, even where the defect would sooner ionise. A site has no value where none of that sort was converged, and may have none where its search suggests a lower one, so those that have one needn't be typical. Nor has it one in a method in which the hop is shallow, with a filled level at its start or a counted saddle over the conduction edge or within 0.3 eV of it. Two sites of a cell that give the same values, as where they lead to one form, count once. The methods share their sites, so they can agree on a difference that is only the sites' scatter, and the margin is only about one standard error of a difference. Against the RPA at the same structures, 36 barriers of defects with H were on average 12% lower in r²SCAN, and 7 to 8% in HSE06 and DD-PBE0, while HISS's scattered by 12%. For 24 of bare vacancies, the root mean square difference was 5% in HSE06 and DD-PBE0, 10% in r²SCAN and 14% in HISS. Converged again in cells eight times as large, in r²SCAN at the lower cutoff, 61 barriers moved by 0.10 eV (root mean square; 12% of their mean), and most where the defect rearranges the film widely. Nine more had saddles whose filled level lay over r²SCAN's conduction edge or within 0.3 eV of it, and at least four of those ionised. Even with their electrons kept at the defect, the nine fell by 25% on average (17% in HSE06 at those structures), and two by over 75%. We found no measured barrier or rate that is known to be this defect's, so these values are unchecked. Models of films' anneals and transistors' drift that were built on like calculations have missed their tests against measurements."], "members": [{"member": "In:Ga:Zn = 1:0:2, cooled at 10 K/ps", "note": "Over 19 of 21 sites, with a standard error of about 0.16. In r²SCAN the defect would probably ionise first at 1 of them.", "r²SCAN": 1.59, "HSE06": 1.63, "DD-PBE0": 1.64, "HISS": 1.72, "HSE06, relaxed": 1.63}, {"member": "In:Ga:Zn = 1:1:4, cooled at 10 K/ps", "note": "Over 15 of 18 sites, with a standard error of about 0.17.", "r²SCAN": 1.78, "HSE06": 1.83, "DD-PBE0": 1.84, "HISS": 1.94, "HSE06, relaxed": 1.83}, {"member": "In:Ga:Zn = 0:1:2, cooled at 30 K/ps", "note": "Over 15 of 21 sites, with a standard error of about 0.19.", "r²SCAN": 1.75, "HSE06": 1.82, "DD-PBE0": 1.86, "HISS": 1.97, "HSE06, relaxed": 1.82}], "agreement": {"margin": 0.27, "all methods": {"on_each_member's_sign": {"agree": 3, "disagree": 0}, "on_each_pair's_order": {"agree": 0, "disagree": 0, "too_close_to_tell": 3}}, "HSE06 against r²SCAN": {"on_each_member's_sign": {"agree": 3, "disagree": 0}, "on_each_pair's_order": {"agree": 0, "disagree": 0, "too_close_to_tell": 3}, "mean_difference": 0.0533, "mean_absolute_difference_as_percent_of_the_mean_size": 3.1, "mean_absolute_difference_in_changes_between_members_as_percent_of_their_mean_size": null}, "DD-PBE0 against r²SCAN": {"on_each_member's_sign": {"agree": 3, "disagree": 0}, "on_each_pair's_order": {"agree": 0, "disagree": 0, "too_close_to_tell": 3}, "mean_difference": 0.0733, "mean_absolute_difference_as_percent_of_the_mean_size": 4.3, "mean_absolute_difference_in_changes_between_members_as_percent_of_their_mean_size": null}, "HISS against r²SCAN": {"on_each_member's_sign": {"agree": 3, "disagree": 0}, "on_each_pair's_order": {"agree": 0, "disagree": 0, "too_close_to_tell": 3}, "mean_difference": 0.17, "mean_absolute_difference_as_percent_of_the_mean_size": 10.0, "mean_absolute_difference_in_changes_between_members_as_percent_of_their_mean_size": null}, "HSE06, relaxed against r²SCAN": {"on_each_member's_sign": {"agree": 3, "disagree": 0}, "on_each_pair's_order": {"agree": 0, "disagree": 0, "too_close_to_tell": 3}, "mean_difference": 0.0533, "mean_absolute_difference_as_percent_of_the_mean_size": 3.1, "mean_absolute_difference_in_changes_between_members_as_percent_of_their_mean_size": null}}}, {"quantity": "the mean over sites of log10 of the rate per second of the lowest hop found at charge +1 (H moves among the metals), at 400 °C", "methods_and_checks": ["Plane-wave PAW DFT, in periodic amorphous cells of about 72 metal atoms that a learned potential quenched and r²SCAN relaxed. r²SCAN found the structures, and the hybrids are single points there. DD-PBE0 has 1/ε∞ of exact exchange, and HISS is a double range-separated hybrid. \"HSE06, relaxed\" is no single point, but has each structure converged again in HSE06. At each charge DFT relaxed starting structures about the site, and for a full shell that stayed there a learned potential proposed more. The lowest form at the site was taken, which needn't be the lowest in the cell. Where hops were searched, it then settled, step by step, into any lower minimum that it reaches with its electrons kept, either over less than 0.2 eV or, if that minimum is no hop away, by a way no higher than its lowest hop. Values are for the settled form unless they say otherwise. Only forms with the H on metal were searched, and a hydroxyl beside trapped electrons may lie lower. Further electrons count as the defect's if a metal within 4.2 Å of the H has a good share of them, so their trap may be a new bond beside it. Some starts at −1 moved metals or an O by 1 to 3 Å to make room for one, and how fast such a form arises is unknown. The learned potential followed up only the first round of those starts, and only where that gave a new or lower form. A hop moves an O or H by over 1.5 Å to another site, or changes what an H is bonded to. It keeps any trapped electrons at every minimum and saddle on its way, and in r²SCAN has a barrier back of at least 0.15 eV. Its barrier is r²SCAN's highest saddle over the start, with no zero-point energy or correction for images. Where it has several, those within 0.1 eV of that one were tested too, and some lower ones, as where its prefactor is large. Its rate adds the waiting time over any of them that lengthens the wait by a quarter or more in some method. An untested one may still be the slowest. A rate is along that one way, and counts no time in any minimum but the start. A hop's end may fall further. A single hop may be undone, so these aren't the activation energies of diffusion. A hop is a site's lowest of its sort in r²SCAN, even where the defect would sooner ionise. A site has no value where none of that sort was converged, and may have none where its search suggests a lower one, so those that have one needn't be typical. Nor has it one in a method in which the hop is shallow, with a filled level at its start or a counted saddle over the conduction edge or within 0.3 eV of it. Rates are from harmonic transition-state theory with quantum modes and no thermal expansion, times Skodje and Truhlar's tunnelling factor for a parabolic barrier. A prefactor is one saddle's rate divided by exp(−barrier/kT), so it includes the zero-point energy, which the barrier leaves out. Every method's rate has r²SCAN's prefactor, in which any other mode within 15 cm⁻¹ of zero counts as 15. Two sites of a cell that give the same values, as where they lead to one form, count once. The methods share their sites, so they can agree on a difference that is only the sites' scatter, and the margin is only about one standard error of a difference. Against the RPA at the same structures, 36 barriers of defects with H were on average 12% lower in r²SCAN, and 7 to 8% in HSE06 and DD-PBE0, while HISS's scattered by 12%. For 24 of bare vacancies, the root mean square difference was 5% in HSE06 and DD-PBE0, 10% in r²SCAN and 14% in HISS. Converged again in cells eight times as large, in r²SCAN at the lower cutoff, 61 barriers moved by 0.10 eV (root mean square; 12% of their mean), and most where the defect rearranges the film widely. Nine more had saddles whose filled level lay over r²SCAN's conduction edge or within 0.3 eV of it, and at least four of those ionised. Even with their electrons kept at the defect, the nine fell by 25% on average (17% in HSE06 at those structures), and two by over 75%. We found no measured barrier or rate that is known to be this defect's, so these values are unchecked. Models of films' anneals and transistors' drift that were built on like calculations have missed their tests against measurements."], "members": [{"member": "In:Ga:Zn = 1:0:2, cooled at 10 K/ps", "note": "Over 19 of 21 sites, with a standard error of about 1.15. In r²SCAN the defect would probably ionise first at 1 of them.", "r²SCAN": 1.7, "HSE06": 1.4, "DD-PBE0": 1.3, "HISS": 0.7, "HSE06, relaxed": 1.4}, {"member": "In:Ga:Zn = 1:1:4, cooled at 10 K/ps", "note": "Over 15 of 18 sites, with a standard error of about 1.25.", "r²SCAN": -0.1, "HSE06": -0.4, "DD-PBE0": -0.5, "HISS": -1.2, "HSE06, relaxed": -0.4}, {"member": "In:Ga:Zn = 0:1:2, cooled at 30 K/ps", "note": "Over 15 of 21 sites, with a standard error of about 1.43.", "r²SCAN": 0.4, "HSE06": -0.1, "DD-PBE0": -0.4, "HISS": -1.2, "HSE06, relaxed": -0.1}], "agreement": {"margin": 2.02, "all methods": {"on_each_member's_sign": {"agree": 0, "disagree": 0, "too_close_to_tell": 3}, "on_each_pair's_order": {"agree": 0, "disagree": 0, "too_close_to_tell": 3}}, "HSE06 against r²SCAN": {"on_each_member's_sign": {"agree": 0, "disagree": 0, "too_close_to_tell": 3}, "on_each_pair's_order": {"agree": 0, "disagree": 0, "too_close_to_tell": 3}, "mean_difference": -0.367, "mean_absolute_difference_as_percent_of_the_mean_size": null, "mean_absolute_difference_in_changes_between_members_as_percent_of_their_mean_size": null}, "DD-PBE0 against r²SCAN": {"on_each_member's_sign": {"agree": 0, "disagree": 0, "too_close_to_tell": 3}, "on_each_pair's_order": {"agree": 0, "disagree": 0, "too_close_to_tell": 3}, "mean_difference": -0.533, "mean_absolute_difference_as_percent_of_the_mean_size": null, "mean_absolute_difference_in_changes_between_members_as_percent_of_their_mean_size": null}, "HISS against r²SCAN": {"on_each_member's_sign": {"agree": 0, "disagree": 0, "too_close_to_tell": 3}, "on_each_pair's_order": {"agree": 0, "disagree": 0, "too_close_to_tell": 3}, "mean_difference": -1.23, "mean_absolute_difference_as_percent_of_the_mean_size": null, "mean_absolute_difference_in_changes_between_members_as_percent_of_their_mean_size": null}, "HSE06, relaxed against r²SCAN": {"on_each_member's_sign": {"agree": 0, "disagree": 0, "too_close_to_tell": 3}, "on_each_pair's_order": {"agree": 0, "disagree": 0, "too_close_to_tell": 3}, "mean_difference": -0.367, "mean_absolute_difference_as_percent_of_the_mean_size": null, "mean_absolute_difference_in_changes_between_members_as_percent_of_their_mean_size": null}}}]}